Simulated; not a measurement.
{"formula": "In2S5", "space_group": "Cc", "property": "band gap under pressure", "method": {"name": "r²SCAN+rVV10, from cells of slightly less and more volume with the shape and atoms relaxed, at 0 K", "program": "dft", "known_error": "In our tests of r²SCAN on nine mostly stiff crystals without moments, the gap's dE/d ln V was on average 1.0 eV from the measured one and its dE/dP 7 meV per GPa, though a soft crystal's error per GPa can be many times that."}, "notes": ["The remaining notes are on the crystal's structure and ground state.", "The gap in r²SCAN+rVV10 is typically 20 to 30% too narrow, by our tests."], "caution": "The crystal's structure or ground state is in some doubt; see the notes after the results.", "values": {"gap_slope_with_pressure_meV_per_GPa": null, "gap_slope_with_log_volume_eV": null, "least_direct_gap_slope_with_log_volume_eV": null, "hydrostatic_bulk_modulus_GPa": null}, "structure": {"cell": {"a": 3.98, "b": 14.93, "c": 11.157, "beta": 94.26}, "sites": [["In", "4a", 0, 0.0127, 0], ["In", "4a", 0.0507, 0.3765, 0.7427], ["S", "4a", 0.0512, 0.0199, 0.2612], ["S", "4a", 0.1035, 0.3167, 0.1374], ["S", "4a", 0.3729, 0.3509, 0.9906], ["S", "4a", 0.4358, 0.2819, 0.2788], ["S", "4a", 0.4979, 0.1122, 1.0104]], "relaxed_in": "r²SCAN+rVV10", "starting_structure": "a guess, made by putting other elements into another crystal's structure, and relaxing or resizing it with learned potentials"}, "ground_state": {"method": "r²SCAN+rVV10", "program": "dft", "energy_above_hull_meV_per_atom": 73, "band_gap_eV": 1.42, "magnetic_order": "none"}, "notes_on_the_results": {"notes": ["Under pressure the cell's shape doesn't follow smoothly, so the numbers that follow may be far off, and don't count as results. With 2% less and more volume (steps of 0.02 in ln V), and the shape and atoms relaxed, the pressure changes by +0.66 and −0.56 GPa, which is a bulk modulus of 30.5 GPa. Each 1% of volume changes a by 0.28%, b by 0.45% and c by 0.26%, and the angles too. The r²SCAN+rVV10 gap changes by +54 meV when squeezed and by −53 meV when stretched, so dE/d ln V is −2.68 eV and dE/dP is 88.0 meV per GPa. The gap stays direct, so the least direct gap has nearly the same slope.", "The remaining notes are on the crystal's structure and ground state.", "The crystal's strongest bonds, judged by their lengths, formed layers before its relaxation, and now form a three-dimensional network.", "Learned potentials relaxed some other structures of this formula and put them higher, and DFT didn't calculate them, so one may still be lower."]}, "run_times": {"this_property": ["r²SCAN+rVV10 relaxation in a fixed cell, 9 runs (14 atoms, 135 k-points): from 22 s (3 steps) to 51 s (7 steps) on 16 vCPUs (AMD EPYC), summing to 5.9 min.", "r²SCAN+rVV10 single point with band energies, 3 runs (14 atoms, bands at 64 k-points): from 10 s to 13 s (both of those: 40 k-points) on 16 vCPUs (AMD EPYC), summing to 36 s.", "Together these used 1.7 vCPU-hours."]}}